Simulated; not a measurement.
{"formula": "Sn", "space_group": "Fd-3m", "property": "the elastic constants, and the bulk, shear and Young's moduli", "method": {"name": "small strains, starting from the crystal as relaxed in LDA", "program": "our DFT code", "run_in": "LDA", "as_run": ["Our DFT code strained the relaxed crystal, in LDA."], "in_general": "The cell is strained slightly along each independent direction, its atoms are relaxed, and the elastic constants are read from the stresses, in the ground state's own method and magnetic order. The moduli are Hill's means for a dense polycrystal at 0 K. They say how a perfect crystal gives at first, and nothing of when it yields or breaks. Our DFT code, VASP or ABINIT gives the forces and stresses, and our own scripts fit the constants to them. Outside our DFT code they also relax the atoms, and they correct VASP's stress for its cutoff."}, "notes": ["Our DFT code strained the relaxed crystal, in LDA."], "structure": {"origin_choice": 2, "cell": {"a": 6.473}, "sites": [["Sn", "8a", 0.125, 0.125, 0.125]], "relaxed_in": "LDA", "starting_structure": "a measured one from the Crystallography Open Database"}, "values": {"bulk_modulus_in_GPa": 45, "shear_modulus_in_GPa": 24, "Young's_modulus_in_GPa": 60}, "notes_on_the_results": {"notes": ["Elastic constants in GPa (atoms relaxed under strains of about 2%): C₁₁ = 66.9, C₁₂ = 34.0, C₄₄ = 30.2.", "A polycrystal, by Hill's mean: bulk modulus 45.0 GPa, shear modulus 23.6 GPa, Young's modulus 60.3 GPa, Poisson's ratio 0.28."]}, "run_times": {"this_calculation": ["Our DFT code, LDA relaxation in a fixed cell for the elastic constants, 2 runs (2 atoms, 18×18×18 k-mesh, 3 steps): 9 to 12 s each on 16 vCPUs (Intel Xeon)."]}}